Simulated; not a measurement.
{"material": "amorphous SiO₂/largely crystalline HfO₂ with an oxide layer of 75% Zr and 25% Ce", "family": "dipole layers between amorphous silica and largely crystalline hafnia", "design": {"dopant": "Ce", "codopant": "Zr", "share": 75}, "added_cations_1e14_per_cm2": {"Ce": 1.81, "Zr": 5.44}, "method": "Learned potentials made this structure. NEP89 quenched the two films, and PET-MAD relaxed them, and then, with every mass set to 25 u, melted the middle of the stack at 5000 K, held it at 3200 K for 4.5 ps, cooled it to 1400 K in 9 ps and then to 100 K, and relaxed it. r²SCAN at 500 eV (PAW, Γ point, dipole correction) then relaxed it for up to 12 steps, towards 0.12 eV/Å. Atoms tagged 0 stayed where the potentials put them, and those tagged 2 moved as one body. The undoped stacks' and crystalline oxides' values were calculated beforehand in the DFT code, with the same PAW files. A threshold shift is the vacuum step of a blank, which is the same stack with a layer of HfO₂, less this stack's.", "check_against_measurements": "This method missed its check: for six elements, differences between mean shifts were 0.32 V off, where 0.25 was allowed and predicting no change gives 0.44. That supports a large change's direction, and not its size. The other quantities are unchecked. No measured shift was compared for Ce. No measured shift was compared for Zr.", "limits": "There is no silicon channel, gate metal or fixed charge, and the layer was put at the interface by hand. The potentials have no explicit long-range electrostatics. PET-MAD's energies favour large dipoles more than r²SCAN's do, so it probably exaggerates differences between layers. The slab's free faces can set its gap. The melt's height is fixed by an assumed volume for each oxide, which the added thickness mostly repeats.", "note": "This is one small glass. Its step scatters from glass to glass by 0.6 to 1.2 V, depending on the layer, so only the mean of many is a prediction. A state's shares are as the DFT code divides it among the atoms, and another division would give other shares.", "zero_of_the_shifts": "The blank only adds HfO₂ to HfO₂, which should shift nothing, yet its vacuum step lies 0.26 ± 0.05 V from that of the stack with no layer, for an unknown cause. So the zero of these shifts is unsure by about that much, and those from the blank were mostly more negative than the measured ones.", "threshold_shift_of_all_cells_V": {"mean": -0.289, "standard_error": 0.06, "cells": 124, "mean_from_the_stack_with_no_layer": -0.02}, "r2SCAN": {"vacuum_step_hafnia_less_silica_eV": -1.522, "slab_gap_eV": 1.768, "highest_filled_state_shares": {"O": 0.94, "Si": 0.01, "Hf": 0.02, "Zr": 0.01, "Ce": 0.03}, "lowest_empty_state_shares": {"O": 0.04, "Si": 0.0, "Hf": 0.0, "Zr": 0.0, "Ce": 0.95}, "threshold_shift_V": -0.086, "largest_force_left_eV_per_angstrom": 0.219, "dopants": {"Ce": {"effective_coordination_number": 4.39, "oxygen_bond_angstrom": 2.175, "share_of_its_oxygens_on_Si": 0.3, "share_of_its_oxygens_on_Hf": 0.6}, "Zr": {"effective_coordination_number": 5.06, "oxygen_bond_angstrom": 2.062, "share_of_its_oxygens_on_Si": 0.21, "share_of_its_oxygens_on_Hf": 0.67}}, "Si_O_Si_bridges": 44, "oxygens_on_one_Si": 8, "O_O_bonds": 0}, "structure_from_the_learned_potentials": {"cell_angstrom": [10.5, 10.5, 29.0], "elements": "O O O Si O Si O Si O O O Si Si O Si O Si O O Si O O O Si Si O O O Si Si O Si O Si O Si O Si O Si O O Si O Si O O O O Si O O O O O O O O O O Si O Si O Si O O O O O Si O Hf Hf O Hf O O O O O O Hf O Hf Hf O Hf O Hf O O O O O Hf Hf Hf O O Hf O Hf O O O O Hf Hf O O O Hf O O O Hf O O Hf O O O Hf O O O O O O Hf O Hf O O O Hf O O Hf O O Hf O O O O O Zr Zr O O O O O O Zr Ce O O Ce O O O Zr Zr Zr O", "tags": "111010011010001111101001000000111001010101100100101101010011110010001110222112122122121111221112111212121121212122121122212221212111212212121221111111111111111111111111", "positions_angstrom": [[2.728, 5.508, 9.713], [3.199, 0.827, 12.057], [4.404, 0.769, 9.741], [3.048, 6.274, 8.361], [6.137, 6.145, 9.923], [3.704, 4.766, 5.896], [3.866, 1.414, 7.407], [3.292, 10.284, 13.279], [10.406, 8.965, 11.876], [5.513, 8.206, 5.281], [5.493, 4.724, 13.234], [8.765, 9.824, 6.214], [5.03, 0.634, 8.223], [2.208, 0.648, 5.458], [1.46, 8.744, 11.46], [4.73, 9.71, 13.722], [5.653, 7.33, 8.879], [8.512, 7.367, 10.606], [8.345, 1.694, 9.826], [8.962, 6.721, 6.405], [5.744, 2.365, 14.023], [8.94, 5.704, 7.685], [10.147, 10.12, 5.37], [2.523, 5.898, 11.241], [7.987, 1.631, 8.201], [7.657, 6.452, 5.435], [0.04, 3.918, 8.842], [5.44, 9.821, 7.332], [5.764, 9.775, 5.725], [8.961, 4.293, 8.482], [2.388, 9.04, 12.728], [6.9, 7.282, 10.848], [0.475, 1.286, 8.994], [3.611, 1.467, 5.806], [2.461, 5.691, 5.293], [5.084, 6.285, 12.986], [8.666, 0.412, 7.404], [8.671, 2.932, 10.871], [1.766, 6.825, 7.54], [0.606, 10.182, 8.988], [6.324, 6.992, 7.479], [8.283, 4.259, 9.956], [3.613, 1.761, 10.801], [6.371, 1.542, 8.274], [6.106, 6.777, 5.873], [8.07, 9.386, 12.01], [8.414, 3.063, 7.552], [5.112, 5.533, 5.47], [1.686, 9.62, 10.097], [1.471, 6.856, 5.931], [6.255, 8.5, 9.874], [9.678, 9.505, 9.48], [4.819, 0.511, 5.13], [1.779, 4.728, 12.011], [8.879, 8.308, 6.81], [4.556, 2.878, 11.555], [3.632, 4.993, 7.517], [3.628, 3.132, 5.484], [1.531, 7.174, 11.18], [10.31, 2.805, 11.112], [9.104, 8.884, 10.866], [6.383, 7.091, 12.376], [1.202, 9.896, 5.876], [1.726, 8.403, 5.396], [4.698, 3.244, 13.149], [1.096, 9.805, 7.48], [4.09, 7.516, 8.56], [7.354, 10.024, 5.397], [8.065, 3.128, 12.338], [2.332, 2.556, 10.137], [0.741, 2.704, 9.758], [10.402, 6.494, 5.663], [4.105, 9.363, 23.436], [9.362, 9.358, 23.449], [5.251, 0.61, 23.87], [2.772, 9.255, 19.791], [1.588, 3.594, 16.882], [0.325, 2.358, 22.052], [7.115, 6.237, 17.959], [5.577, 5.862, 22.051], [5.248, 4.112, 23.866], [4.147, 7.706, 20.051], [4.101, 5.859, 23.436], [8.107, 2.358, 21.866], [5.761, 4.31, 17.754], [1.442, 0.61, 22.334], [6.99, 4.044, 19.635], [8.934, 8.649, 13.738], [9.051, 4.725, 14.815], [8.337, 5.842, 19.631], [0.328, 9.359, 22.053], [8.103, 5.861, 21.865], [1.788, 0.521, 20.178], [9.448, 7.729, 19.333], [4.184, 4.719, 16.448], [1.437, 7.608, 22.33], [3.258, 6.461, 15.932], [0.579, 4.218, 18.494], [1.932, 6.072, 17.95], [2.811, 0.614, 23.809], [0.566, 0.69, 18.583], [0.004, 7.604, 23.864], [2.985, 5.99, 19.783], [5.247, 7.61, 23.867], [1.797, 4.325, 20.072], [9.484, 4.206, 20.034], [8.066, 0.61, 23.827], [5.596, 7.736, 18.65], [4.102, 2.359, 23.438], [2.586, 0.378, 14.626], [2.85, 5.856, 21.847], [9.433, 0.467, 19.856], [1.439, 4.108, 22.331], [2.856, 9.37, 21.849], [4.829, 2.499, 17.881], [5.582, 9.363, 22.057], [8.427, 2.391, 19.694], [7.05, 9.272, 18.255], [2.808, 4.111, 23.805], [9.359, 2.355, 23.448], [0.322, 5.857, 22.048], [6.999, 7.552, 20.253], [8.062, 7.61, 23.822], [6.693, 4.11, 22.348], [0.004, 4.107, 23.866], [6.936, 4.328, 16.136], [2.855, 2.357, 21.848], [1.873, 5.711, 14.785], [2.808, 7.612, 23.799], [6.848, 0.684, 20.193], [8.279, 9.32, 19.807], [9.878, 10.335, 17.091], [9.357, 5.856, 23.447], [4.409, 9.798, 18.776], [8.061, 4.109, 23.822], [8.111, 9.367, 21.866], [0.403, 7.466, 17.798], [0.009, 0.607, 23.869], [1.639, 7.518, 20.209], [6.697, 0.611, 22.351], [10.291, 9.839, 14.465], [5.582, 2.36, 22.058], [6.692, 7.611, 22.348], [9.711, 7.571, 16.246], [5.923, 0.117, 16.415], [8.567, 1.935, 15.107], [7.569, 9.757, 14.777], [1.884, 0.958, 17.043], [1.204, 9.903, 15.809], [5.77, 8.849, 15.173], [7.576, 1.727, 17.916], [1.299, 9.225, 18.341], [3.307, 3.23, 13.979], [10.128, 2.458, 18.417], [3.92, 6.36, 11.888], [9.767, 6.863, 13.36], [5.747, 0.723, 18.344], [3.152, 2.608, 16.038], [4.737, 5.696, 18.826], [4.575, 6.978, 14.369], [0.337, 5.162, 13.525], [7.289, 7.345, 14.951], [1.945, 8.08, 16.163], [4.828, 7.813, 16.77], [8.278, 6.096, 16.111], [8.133, 0.488, 16.273], [7.518, 3.326, 14.293], [9.707, 5.604, 17.923]]}, "structure_after_r2SCAN": {"cell_angstrom": [10.5, 10.5, 29.0], "elements": "O O O Si O Si O Si O O O Si Si O Si O Si O O Si O O O Si Si O O O Si Si O Si O Si O Si O Si O Si O O Si O Si O O O O Si O O O O O O O O O O Si O Si O Si O O O O O Si O Hf Hf O Hf O O O O O O Hf O Hf Hf O Hf O Hf O O O O O Hf Hf Hf O O Hf O Hf O O O O Hf Hf O O O Hf O O O Hf O O Hf O O O Hf O O O O O O Hf O Hf O O O Hf O O Hf O O Hf O O O O O Zr Zr O O O O O O Zr Ce O O Ce O O O Zr Zr Zr O", "tags": "111010011010001111101001000000111001010101100100101101010011110010001110222112122122121111221112111212121121212122121122212221212111212212121221111111111111111111111111", "positions_angstrom": [[2.802, 5.399, 9.674], [3.311, 0.917, 12.084], [4.402, 0.787, 9.736], [3.048, 6.274, 8.361], [6.129, 6.149, 9.915], [3.704, 4.766, 5.896], [3.866, 1.414, 7.407], [3.463, 10.303, 13.221], [10.579, 8.713, 11.811], [5.513, 8.206, 5.281], [5.478, 4.749, 13.208], [8.765, 9.824, 6.214], [5.03, 0.634, 8.223], [2.208, 0.648, 5.458], [1.626, 8.888, 11.326], [4.907, 9.704, 13.572], [5.649, 7.332, 8.871], [8.502, 7.363, 10.609], [8.325, 1.659, 9.817], [8.962, 6.721, 6.405], [5.459, 2.43, 14.058], [8.94, 5.704, 7.685], [10.147, 10.12, 5.37], [2.468, 6.03, 11.091], [7.987, 1.631, 8.201], [7.657, 6.452, 5.435], [0.04, 3.918, 8.842], [5.44, 9.821, 7.332], [5.764, 9.775, 5.725], [8.961, 4.293, 8.482], [2.509, 9.106, 12.645], [6.889, 7.294, 10.824], [0.394, 1.371, 8.882], [3.611, 1.467, 5.806], [2.461, 5.691, 5.293], [5.038, 6.306, 12.949], [8.666, 0.412, 7.404], [8.622, 2.897, 10.849], [1.766, 6.825, 7.54], [0.592, 10.28, 8.957], [6.324, 6.992, 7.479], [8.273, 4.242, 9.952], [3.616, 1.802, 10.764], [6.371, 1.542, 8.274], [6.106, 6.777, 5.873], [8.292, 9.385, 12.088], [8.414, 3.063, 7.552], [5.112, 5.533, 5.47], [1.695, 9.989, 10.136], [1.471, 6.856, 5.931], [6.257, 8.51, 9.853], [9.737, 9.509, 9.509], [4.819, 0.511, 5.13], [1.343, 5.134, 11.767], [8.879, 8.308, 6.81], [4.526, 2.988, 11.458], [3.632, 4.993, 7.517], [3.628, 3.132, 5.484], [1.978, 7.5, 10.632], [10.258, 2.77, 11.115], [9.21, 8.823, 10.885], [6.308, 7.14, 12.333], [1.202, 9.896, 5.876], [1.726, 8.403, 5.396], [4.556, 3.344, 13.054], [1.096, 9.805, 7.48], [4.09, 7.516, 8.56], [7.354, 10.024, 5.397], [7.911, 3.028, 12.271], [2.273, 2.537, 10.171], [0.7, 2.714, 9.758], [10.402, 6.494, 5.663], [4.117, 9.35, 23.282], [9.374, 9.345, 23.294], [5.264, 0.597, 23.716], [2.786, 9.257, 19.644], [1.475, 3.663, 16.568], [0.338, 2.345, 21.898], [7.102, 6.212, 17.854], [5.589, 5.849, 21.897], [5.26, 4.099, 23.711], [4.143, 7.701, 19.913], [4.113, 5.846, 23.282], [8.12, 2.345, 21.711], [5.75, 4.275, 17.695], [1.455, 0.597, 22.18], [6.972, 4.031, 19.546], [9.247, 8.595, 13.759], [8.923, 4.621, 14.655], [8.352, 5.873, 19.48], [0.34, 9.346, 21.899], [8.115, 5.848, 21.711], [1.794, 0.508, 20.047], [9.449, 7.762, 19.148], [4.17, 4.693, 16.344], [1.45, 7.595, 22.176], [3.268, 6.489, 15.885], [0.579, 4.236, 18.281], [1.921, 6.112, 17.788], [2.824, 0.601, 23.655], [0.584, 0.704, 18.463], [0.017, 7.591, 23.709], [2.953, 6.002, 19.633], [5.259, 7.597, 23.713], [1.79, 4.318, 19.871], [9.485, 4.231, 19.834], [8.078, 0.597, 23.673], [5.599, 7.729, 18.528], [4.114, 2.346, 23.284], [2.828, 0.385, 14.614], [2.863, 5.843, 21.693], [9.448, 0.474, 19.714], [1.451, 4.095, 22.177], [2.869, 9.358, 21.694], [4.813, 2.472, 17.747], [5.595, 9.35, 21.903], [8.453, 2.397, 19.552], [7.061, 9.268, 18.104], [2.82, 4.098, 23.65], [9.372, 2.342, 23.294], [0.335, 5.844, 21.894], [7.017, 7.559, 20.109], [8.074, 7.597, 23.668], [6.705, 4.097, 22.193], [0.017, 4.094, 23.712], [6.914, 4.249, 16.097], [2.867, 2.344, 21.693], [1.951, 5.783, 14.671], [2.821, 7.599, 23.645], [6.855, 0.645, 20.045], [8.276, 9.342, 19.662], [9.959, 10.345, 16.941], [9.369, 5.843, 23.293], [4.427, 9.799, 18.649], [8.074, 4.096, 23.667], [8.124, 9.354, 21.712], [0.366, 7.514, 17.576], [0.021, 0.594, 23.714], [1.638, 7.535, 20.061], [6.709, 0.598, 22.197], [10.56, 9.9, 14.319], [5.594, 2.347, 21.904], [6.704, 7.598, 22.194], [9.644, 7.6, 16.038], [5.98, 0.11, 16.263], [8.426, 1.86, 14.929], [7.759, 9.519, 14.821], [1.95, 1.081, 16.97], [1.374, 9.974, 15.748], [5.84, 8.784, 15.069], [7.596, 1.722, 17.803], [1.357, 9.252, 18.155], [3.098, 3.401, 13.768], [10.158, 2.465, 18.274], [3.807, 6.231, 11.943], [9.887, 6.738, 13.462], [5.758, 0.71, 18.189], [3.178, 2.679, 15.868], [4.707, 5.694, 18.692], [4.53, 7.036, 14.306], [0.399, 4.947, 13.619], [7.108, 7.136, 14.95], [1.914, 8.084, 16.028], [4.804, 7.848, 16.679], [8.243, 6.008, 15.987], [8.154, 0.443, 16.175], [7.36, 3.29, 14.199], [9.717, 5.644, 17.738]]}, "run_times": ["melt and quench of 2 cells with the learned potential PET-MAD, 64 runs (168 atoms): 2,177 to 7,781 s each on 4 vCPUs (AMD EPYC, Intel Xeon).", "r²SCAN relaxation, 128 runs (168 atoms): 385 to 3,536 s each on 16 vCPUs (AMD EPYC, Intel Xeon).", "HSE06 single point, 4 runs (168 atoms): 550 to 2,776 s each on 16 vCPUs (AMD EPYC, Intel Xeon)."]}